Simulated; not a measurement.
{"material": "amorphous Zr₂Al₂O₇", "defect": "Co in place of Al", "method": "These results are calculated by density functional theory, in the hybrid HSE06 unless a key names another functional. The film is modelled by 6 periodic cells, with no surface, which were chosen from 8 for a low energy and a wide gap. First the learned potential PET-MAD-S 1.6 quenched them from the melt at about 60 K/ps, with springs to keep hot anions from pairing. r²SCAN then aged each by keeping whichever of over 100 local disturbances lowered it, and r²SCAN+rVV10 relaxed it to zero stress. Plain r²SCAN then relaxed its atoms once more. Each site is a random Al atom of a cell. The film only relaxes about the defect, and isn't melted or annealed with it, so an impurity that was there during growth may be bonded otherwise. Our plane-wave PAW DFT code relaxed each charge at fixed volume and spin, first in r²SCAN (500 eV) from distorted starts and from the neighbouring charges' structures, and then in HSE06 (450 eV) from the best of those, at Γ. Spin–orbit coupling and zero-point motion are left out. Charged cells have Kumagai and Oba's correction, and vertical levels that of Gake et al., both in our own code, with the film's dielectric constants from perturbation theory in r²SCAN, at Γ in one to three of its cells.", "known_error": "In our tests, mostly on vacancies, H and main-group guests in oxides and nitrides, a site's thermodynamic level in HSE06 moved by 0.05 eV in VASP at the same structures (root mean square), by 0.2 in a cell four times as large, and by 0.2 with 60% more starts, which moved a mean of six sites by 0.1. Most hardly moved, and a few by 1 eV or more. Those starts moved HSE06's vertical levels by 0.4 eV, and formation energies in both HSE06 and r²SCAN by 0.2, apart from two sites in Si₃N₄. Where we compared them, HSE06's gaps of such cells lay from about 1.5 eV under measured ones (SiO₂ and AlN) to about 1 over (Nb₂O₅), so whether a level near an edge is in a real film's gap isn't settled.", "check_against_measurements": "In HSE06, eleven vertical levels in amorphous oxides were 0.9 eV from measured absorption, photoemission and detrapping energies (root mean square), which misses our bar of 0.6, though an absorption also has the attraction that these leave out. The error in a change was 1.2 eV, against 2.1 for predicting none. HSE06's thermodynamic levels in two silicate glasses failed against redox potentials in melts: under 80% of pairs were in order, and changes were worse than predicting none. A melt compensates each charge and these cells don't, and the errors follow the defect's charge, by about 1 eV for each unit.", "definitions": "A level is the Fermi level at which two relaxed charges are equal in energy, whatever barrier lies between them. A vertical level keeps the atoms of its first charge, and has no attraction between electron and hole. Each method's edges are its own highest filled and lowest empty levels of the same cell with nothing added. They can be tail states, and they and the film's own traps can lie on the miscoordinated atoms that a fast quench leaves. U is the level at which a charge gains an electron less that at which it loses one. It is given only at sites where every carrier is on or beside the defect, and the spin on the Co changes in both steps with no bond between anions made or broken, so its mean needn't be the difference of the mean levels. A carrier counts as spread if under about half of it lies in a sphere of 15 atoms' volume. So small a cell can't hold a shallow, hydrogen-like state. A state with no unpaired electron is spin-restricted. Each method has its own state of each charge, which is the lowest that it found, except that one with a spread carrier has to be 0.7 eV lower to count, and one with a carrier trapped elsewhere 0.5 eV. Charges that weren't tried can be lower, as the film itself can trap further carriers. A bond is any contact within 0.45 Å of the covalent radii's sum that no third atom bridges at over 80°. Formation energies have the Fermi level at the method's own valence edge, and exchange atoms with fcc Co and fcc Al. They leave out what the glass itself gained, where undoing the defect shows a gain. If the Co held all the change, its formal valence would be the charge plus 3. An atom's spin or share is that in its Voronoi cell.", "charges_tried": ["+1", "0", "−1", "−2"], "site": "6 of 6", "place_angstrom": [3.17, 3.67, 6.39], "bonds_of_the_Al_that_was_there_in_r2scan": "O at 1.82, O at 1.82, O at 1.84, O at 1.85, O at 1.92 Å", "the_host_cells_atoms_by_number_of_bonds_in_r2scan": {"Al": {"4": 12, "5": 7, "6": 1}, "O": {"2": 2, "3": 62, "4": 5, "5": 1}, "Zr": {"5": 2, "6": 11, "7": 6, "8": 1}}, "structure_before_relaxing_made_from_the_r2scan_host": {"lattice_angstrom": [[11.048, -0.117, -0.36], [-0.117, 11.041, 0.111], [-0.36, 0.111, 11.042]], "positions_angstrom": {"Al1": [9.02, 8.22, 4.74], "Al2": [2.65, 10.62, 2.35], "Al3": [5.67, 11.03, 6.75], "Al4": [3.94, 6.44, 6.28], "Al5": [9.62, 8.71, 8.34], "Al6": [8.91, 4.61, 0.63], "Al7": [7.13, 10.67, 3.68], "Al8": [0.46, 10.47, 6.82], "Al9": [2.37, 8.99, 0.42], "Al10": [9.7, 0.18, 9.19], "Al11": [9.42, 9.19, 0.56], "Al12": [5.94, 4.72, 7.82], "Al13": [8.61, 5.56, 3.72], "Al14": [2.95, 0.6, 6.79], "Al15": [5.96, 3.73, -0.02], "Al16": [4.29, 1.49, 4.34], "Al17": [1.43, 1.29, 10.84], "Al18": [8.94, 4.15, 6.28], "Al19": [6.25, 3.6, 3.49], "O20": [9.26, 1.82, 7.86], "O21": [4.35, 4.64, -0.03], "O22": [7.74, 8.59, 0.64], "O23": [0.22, 1.42, 3.34], "O24": [2.82, 5.28, 5.41], "O25": [0.23, 1.05, 9.61], "O26": [1.49, 5.88, 9.6], "O27": [1.78, 10.68, 0.77], "O28": [10.72, 8.59, 4.51], "O29": [8.55, 9.6, 3.78], "O30": [1.68, 7.55, 1.0], "O31": [3.62, 2.22, 7.44], "O32": [5.72, 3.59, 1.79], "O33": [7.41, 3.96, 7.15], "O34": [0.45, 3.9, 3.93], "O35": [10.13, 4.37, 7.55], "O36": [9.65, 5.37, 5.15], "O37": [1.59, 2.4, 1.07], "O38": [5.91, 9.32, 3.54], "O39": [2.02, 10.0, 6.14], "O40": [4.87, 10.57, 10.47], "O41": [3.09, 2.7, 4.82], "O42": [5.23, 8.0, 10.44], "O43": [5.68, 3.58, 9.15], "O44": [5.26, 7.21, 1.98], "O45": [4.41, 4.82, 7.06], "O46": [6.75, -0.06, 1.81], "O47": [1.39, 3.78, 6.79], "O48": [5.86, 2.08, 4.12], "O49": [8.96, 2.95, 1.48], "O50": [6.36, 1.15, 7.88], "O51": [6.65, 2.02, -0.24], "O52": [7.15, 5.06, 0.29], "O53": [8.7, 8.13, 6.46], "O54": [7.9, 3.97, 3.88], "O55": [1.0, 6.65, 3.8], "O56": [8.74, 3.92, 9.99], "O57": [5.43, 5.19, 3.74], "O58": [5.74, 6.82, 6.0], "O59": [4.36, 0.34, 5.65], "O60": [9.51, 10.76, 1.37], "O61": [3.49, 7.51, 7.73], "O62": [1.48, 9.86, 3.4], "O63": [1.16, 7.09, 6.46], "O64": [2.97, 2.02, 10.27], "O65": [9.52, 2.61, 5.52], "O66": [2.39, 8.85, 9.79], "O67": [6.97, 10.97, 5.52], "O68": [7.81, 7.06, 4.05], "O69": [10.34, 8.38, 1.8], "O70": [2.74, 4.47, 2.14], "O71": [0.64, 3.54, 9.71], "O72": [1.23, 1.02, 7.15], "O73": [7.97, 8.18, 8.98], "O74": [3.69, 7.66, 4.8], "O75": [0.21, 9.27, 8.04], "O76": [6.46, 6.23, 8.55], "O77": [0.48, 5.0, 0.7], "O78": [8.52, 1.05, 3.35], "O79": [5.72, 9.39, 7.47], "O80": [10.39, -0.08, 5.23], "O81": [10.4, 7.07, 8.55], "O82": [3.71, 9.41, 1.6], "O83": [3.69, 10.89, 8.27], "O84": [8.41, 0.96, 10.11], "O85": [9.07, 6.34, 10.84], "O86": [3.33, 1.05, 2.92], "O87": [9.8, 9.58, 10.03], "O88": [9.45, 5.4, 2.22], "O89": [9.04, 10.43, 7.76], "Zr90": [1.86, 2.72, 3.06], "Zr91": [5.63, 7.43, 3.99], "Zr92": [5.73, 9.27, 1.1], "Zr93": [1.75, 8.39, 4.85], "Zr94": [8.14, 1.14, 1.0], "Zr95": [4.26, 9.05, 9.01], "Zr96": [6.95, 7.81, 7.28], "Zr97": [9.71, 2.69, 3.41], "Zr98": [2.29, 4.18, 0.01], "Zr99": [0.23, 2.64, 8.04], "Zr100": [0.19, 6.7, 1.95], "Zr101": [4.57, 1.44, 9.24], "Zr102": [10.38, 5.26, 9.42], "Zr103": [4.54, 5.3, 1.92], "Zr104": [7.62, 2.53, 8.98], "Zr105": [0.82, 5.32, 5.46], "Zr106": [10.43, 10.3, 3.2], "Zr107": [8.82, 0.69, 6.12], "Zr108": [1.4, 7.54, 8.45], "Zr109": [7.1, 7.05, 10.41], "Co110": [3.17, 3.67, 6.39]}}, "gap_in_hse06_ev": 5.43, "gap_in_r2scan_ev": 4.22, "levels": [{"charges": "+1/0", "above_valence_edge_in_hse06_ev": 1.48, "below_conduction_edge_in_hse06_ev": 3.95, "above_valence_edge_in_r2scan_ev": 1.21}, {"charges": "0/−1", "above_valence_edge_in_hse06_ev": 2.7, "below_conduction_edge_in_hse06_ev": 2.73, "above_valence_edge_in_r2scan_ev": 2.36}, {"charges": "−1/−2", "above_valence_edge_in_hse06_ev": 4.96, "below_conduction_edge_in_hse06_ev": 0.47, "above_valence_edge_in_r2scan_ev": 4.02, "notes_on_hse06": ["Here a carrier lies mainly on the film's atoms beyond the defect's first neighbours at charge −2, in a trap that the film has anyway or that the defect made."]}], "vertical_levels": [{"from_charge": "+1", "to_charge": "0", "above_valence_edge_in_hse06_ev": 2.56, "below_conduction_edge_in_hse06_ev": 2.87}, {"from_charge": "0", "to_charge": "+1", "above_valence_edge_in_hse06_ev": 0.47, "below_conduction_edge_in_hse06_ev": 4.96}, {"from_charge": "0", "to_charge": "−1", "above_valence_edge_in_hse06_ev": 4.19, "below_conduction_edge_in_hse06_ev": 1.25}, {"from_charge": "−1", "to_charge": "0", "above_valence_edge_in_hse06_ev": 1.48, "below_conduction_edge_in_hse06_ev": 3.95}], "u_by_charge_in_hse06_ev": {"0": 1.22}, "states_in_hse06": [{"charge": "+1", "unpaired_electrons": 3, "carriers": "on or beside the defect", "lowest_of_the_charges_tried_at_fermi_levels": "below 1.48 eV", "formation_energy_in_r2scan_ev": 4.34, "correction_included_in_hse06_ev": 0.16, "bonds_of_the_added_Co": "O at 1.76, O at 1.82, O at 1.84, O at 1.87, O at 1.90 Å", "atoms_with_most_spin": [{"atom": "Co110", "spin": 2.33}, {"atom": "O31", "spin": 0.3, "from_the_added_atom_angstrom": 1.8, "bonds": "Co at 1.76, Al at 1.91, Zr at 2.58 Å"}, {"atom": "O47", "spin": 0.18, "from_the_added_atom_angstrom": 1.9, "bonds": "Co at 1.87, Zr at 2.10, Zr at 2.10 Å"}, {"atom": "O41", "spin": 0.1, "from_the_added_atom_angstrom": 1.9, "bonds": "Al at 1.77, Co at 1.90, Zr at 2.12 Å"}], "other_minima": [{"uncorrected_energy_over_this_in_hse06_ev": 0.39, "unpaired_electrons": 5}, {"uncorrected_energy_over_this_in_hse06_ev": 0.46, "unpaired_electrons": 1}], "unpaired_electrons_tried_in_either_method": [1, 3, 5], "starts": {"HSE06": 3, "r²SCAN": 11}, "largest_force_ev_per_angstrom": 0.042, "relaxed_positions_of_atoms_that_moved_over_0.15_angstrom": {"O31": [3.57, 2.28, 7.29], "O64": [3.01, 1.88, 10.17], "Zr101": [4.7, 1.31, 9.4]}}, {"charge": "0", "unpaired_electrons": 2, "carriers": "on or beside the defect", "lowest_of_the_charges_tried_at_fermi_levels": "above 1.48 eV and below 2.70 eV", "formation_energy_in_r2scan_ev": 5.56, "bonds_of_the_added_Co": "O at 1.85, O at 1.87, O at 1.87, O at 1.94, O at 1.96 Å", "atoms_with_most_spin": [{"atom": "Co110", "spin": 1.9}], "other_minima": [{"uncorrected_energy_over_this_in_hse06_ev": 0.11, "unpaired_electrons": 4}], "unpaired_electrons_tried_in_either_method": [0, 2, 4], "starts": {"HSE06": 2, "r²SCAN": 12}, "largest_force_ev_per_angstrom": 0.017}, {"charge": "−1", "unpaired_electrons": 3, "carriers": "on or beside the defect", "lowest_of_the_charges_tried_at_fermi_levels": "above 2.70 eV and below 4.96 eV", "formation_energy_in_r2scan_ev": 7.92, "correction_included_in_hse06_ev": 0.04, "bonds_of_the_added_Co": "O at 1.95, O at 1.97, O at 2.02, O at 2.03, O at 2.13 Å", "atoms_with_most_spin": [{"atom": "Co110", "spin": 2.72}], "other_minima": [{"uncorrected_energy_over_this_in_hse06_ev": 0.72, "unpaired_electrons": 1}], "unpaired_electrons_tried_in_either_method": [1, 3], "starts": {"HSE06": 2, "r²SCAN": 13}, "largest_force_ev_per_angstrom": 0.013, "relaxed_positions_of_atoms_that_moved_over_0.15_angstrom": {"O24": [2.83, 5.42, 5.35], "O31": [3.66, 2.09, 7.58], "O41": [2.97, 2.63, 4.71], "O45": [4.46, 4.98, 7.11], "O47": [1.2, 3.82, 6.75]}}, {"charge": "−2", "unpaired_electrons": 4, "carriers": "some trapped elsewhere in the film", "lowest_of_the_charges_tried_at_fermi_levels": "above 4.96 eV", "formation_energy_in_r2scan_ev": 11.94, "correction_included_in_hse06_ev": 0.26, "bonds_of_the_added_Co": "O at 1.93, O at 1.96, O at 2.02, O at 2.03, O at 2.14 Å", "atoms_with_most_spin": [{"atom": "Co110", "spin": 2.71}, {"atom": "Zr91", "spin": 0.35, "from_the_added_atom_angstrom": 5.2, "bonds": "O at 2.03, O at 2.08, O at 2.11, O at 2.15, O at 2.25, O at 2.31 Å"}, {"atom": "Zr96", "spin": 0.28, "from_the_added_atom_angstrom": 5.7, "bonds": "O at 2.00, O at 2.00, O at 2.02, O at 2.07, O at 2.12 Å"}], "other_minima": [{"uncorrected_energy_over_this_in_hse06_ev": 0.09, "unpaired_electrons": 2}, {"uncorrected_energy_over_this_in_hse06_ev": 0.9, "unpaired_electrons": 2, "carriers": "on or beside the defect"}], "unpaired_electrons_tried_in_either_method": [0, 2, 4], "starts": {"HSE06": 4, "r²SCAN": 14}, "largest_force_ev_per_angstrom": 0.011, "relaxed_positions_of_atoms_that_moved_over_0.15_angstrom": {"O31": [3.65, 2.05, 7.6], "O41": [2.97, 2.6, 4.73], "O45": [4.31, 4.93, 7.28], "O47": [1.17, 3.8, 6.74], "O58": [5.72, 6.65, 6.05], "Zr91": [5.68, 7.46, 4.14]}}]}